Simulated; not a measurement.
{"formula": "CaCoIn6", "space_group": "P4/mmm", "property": "Bader charges", "method": {"name": "r²SCAN, with Bader's analysis of the density", "program": "our DFT code", "known_error": "In our tests on over 100 crystals, our DFT code's and VASP's mean charges of an element differed by 0.01 e in the median, and by about 0.3 e at most, in perchlorates, where our DFT code's match a calculation with all the electrons."}, "notes": ["Sites are numbered by element in the order of the structure's list, and are given only where an element's atoms differ by 0.05 e or more.", "A Bader charge is not an oxidation state: in a salt it's usually smaller, and in an alloy it also counts how the atoms share the space.", "Our own script averages the atoms' charges, and gives any maximum of the density on a bond between two like atoms of a non-metal or metalloid to those atoms.", "Electrons between the atoms, as in an electride, count as an atom's unless the density has a maximum there.", "The remaining notes are on the crystal's structure and ground state.", "r²SCAN puts the magnetic metals Cr, Fe and Co too low in energy beside many of their compounds, so one that has been made can seem unstable, most of all where that element is among its competing phases."], "caution": "The crystal's structure or ground state is in some doubt; see the notes after the results.", "structure": {"cell": {"a": 4.44, "c": 9.842}, "sites": [["Ca", "1a", 0, 0, 0], ["Co", "1b", 0, 0, 0.5], ["In", "2h", 0.5, 0.5, 0.1416], ["In", "4i", 0, 0.5, 0.3462]], "relaxed_in": "r²SCAN", "starting_structure": "a guess, made by putting other elements into a known structure and scaling its cell"}, "values": {"mean_charges_e": {"Ca": 1.39, "Co": -0.46, "In": -0.15}, "charges_of_unlike_sites_e": {"In1": -0.68, "In2": 0.11}, "mean_basin_volumes_Å3": {"Ca": 16.9, "Co": 16.1, "In": 26.8}}, "ground_state": {"method": "r²SCAN", "program": "our DFT code", "energy_above_hull_meV_per_atom": 76, "magnetic_order": "antiferromagnetic"}, "notes_on_the_results": {"notes": ["The remaining notes are on the crystal's structure and ground state.", "Only some starts reach its moments, and DFT often gives such a metal moments that the real one lacks, so this one's may not be real."]}, "run_times": {"this_property": ["Our DFT code, r²SCAN single point with Bader charges (16 atoms, 243 k-points, spin-polarised): 33 s on 16 vCPUs (AMD EPYC)."]}}